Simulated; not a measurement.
{"fragment": "I", "formula": "I", "face": "Ru(0001)", "about": "Part of a network of reactions for the thermal atomic layer deposition of Ru on itself. The slab was cut from the crystal at rev-vdW-DF2's lattice (a = 2.711, c = 4.276 Å), and is 6.4 Å thick, with its lowest 50% of atoms held. In rev-vdW-DF2's tests of this slab with Cl, CO and an adatom, a finer k-mesh than the energies' moved an energy of adsorption by up to 0.01 eV (0.5%), a wider cell (where the site was the same) by 0.01 eV (0.6%), and more held layers by 0.07 eV (3.3%), where the percentages are of those energies' mean size.", "method": "Plane-wave PAW DFT. rev-vdW-DF2 made the structures and vibrations, from starts that learned potentials proposed, and r²SCAN+rVV10, optB88-vdW and RPBE are single points on those structures. optB88-vdW is close kin to rev-vdW-DF2, so their agreement shows little, and RPBE has no dispersion, so it binds large fragments too weakly. A star marks what is adsorbed. Each fragment is alone in its cell on a clean face, where a film that grows is crowded and rough. Energies are electronic, with no zero-point energy unless they say so. The slab is Ru64, with its lowest 32 atoms held, in a cell of 1.02 nm² by 22.5 Å, with a dipole correction. Its k-mesh is 2×2 shifted for structures and 3×3 shifted for energies, which are extrapolated from a Gaussian smearing of 0.2 eV. Each energy had a search for lower electronic states. rev-vdW-DF2's also tested for a magnet, and the other methods have spin only where it found one. Free molecules and solids were relaxed in rev-vdW-DF2 too, in cells and meshes of their own, and each method has one cutoff for them and the slab. Atoms count as bonded within 1.22 times the sum of their covalent radii plus 0.1 Å, and hollows of different stacking aren't told apart. Wavenumbers are with the slab held still, so by the reduced mass the stretch of a bond to one of its atoms is too low, by up to about half where that atom is much the lighter.", "search": "The learned potential PET-MAD relaxed 32 starts, which were made by docking it at random sites. Another learned potential relaxed 48 more starts. DFT relaxed 2 of the proposed structures.", "known_errors": ["Against 9 binding energies of H, O and small molecules on Ru, Rh and Ir, derived from measurements, the mean absolute error was 0.33 eV (29% of the mean size) in rev-vdW-DF2, 0.49 (43%) in r²SCAN+rVV10, 0.33 (29%) in optB88-vdW and 0.29 (25%) in RPBE. In rev-vdW-DF2, all of them were too strong. RPBE's error is mostly that of NH₃ and two alkanes, which it binds too weakly or not at all. In rev-vdW-DF2, 7 differences between them of over 0.2 eV (0.61 on average) were 25% off, and 100% had the right sign. So rev-vdW-DF2 missed our pass mark (0.2 eV and 25%, with differences under 50% off and 85% right in sign). Trends between faces are barely tested. No measured case had a halogen, a precursor or a large ligand, or was on Mo or a compound.", "A random 75 early fragments were searched again, about three times as hard and from another seed. In rev-vdW-DF2 that found a state over 0.1 eV lower (3% of a mean formation energy) in 6 of them, by at most 0.8 eV. The larger ones among them had had about 50 to 65 starts on PET-MAD, where later ones have 112."], "adsorption_energy_eV": {"reaction": "I(g) → I*", "unpaired_electrons_in_the_gas": 1, "rev-vdW-DF2": -3.7, "r²SCAN+rVV10": -3.9, "optB88-vdW": -3.61, "RPBE": -2.98, "range": "0.92 eV, 26% of their mean size (0.29 eV without RPBE)", "signs": "agree"}, "formation_energy_eV": {"reaction": "HI(g) → I* + 0.5 H2(g)", "rev-vdW-DF2": -2.57, "r²SCAN+rVV10": -2.81, "optB88-vdW": -2.53, "RPBE": -1.94, "range": "0.87 eV, 35% of their mean size (0.28 eV without RPBE)", "signs": "agree"}, "desorption": {"about": "Whole, by detailed balance with an ideal gas, assuming that every collision sticks with no barrier, on 15 sites a nm². It may react sooner. The adsorbate's atoms vibrate harmonically on a rigid slab, with imaginary modes and those under 50 cm⁻¹ raised to that, which understates the entropy of what is loosely bound.", "°C": [200, 300, 400], "rev-vdW-DF2_zero_point_change_on_adsorbing_eV": 0.02, "free_energy_of_adsorption_at_10_Pa_eV": {"rev-vdW-DF2": [-2.69, -2.48, -2.27], "r²SCAN+rVV10": [-2.89, -2.68, -2.47], "optB88-vdW": [-2.59, -2.38, -2.18], "RPBE": [-1.96, -1.75, -1.54]}, "log10_rate_constant_per_s": {"rev-vdW-DF2": [-24.8, -18.0, -13.2], "r²SCAN+rVV10": [-26.9, -19.8, -14.7], "optB88-vdW": [-23.8, -17.2, -12.5], "RPBE": [-17.0, -11.6, -7.8], "range": [9.9, 8.2, 6.9], "range_without_RPBE": [3.1, 2.6, 2.2]}}, "in_rev-vdW-DF2": {"bonded": "I to 3 Ru", "bonds_to_the_slab_Å": {"I1–Ru(s)": [2.72, 2.73, 2.73]}, "bader_charge_e": -0.13, "work_function_eV": {"clean": 5.3, "with_it": 4.94}, "d_band_centre_of_the_bonded_atoms_when_clean_eV": -1.46, "largest_move_of_a_slab_atom_Å": 0.04, "wavenumbers_cm-1": "68 69 133", "poses_and_their_eV_above_it_on_the_structures_mesh": [["I to 3 Ru", 0.0], ["I to 3 Ru", 0.04]], "structure_Å": "I1 0.00 0.00 2.23; Ru(s) 0.01 -1.59 0.01; Ru(s) -1.37 0.79 0.01; Ru(s) 1.38 0.79 0.01"}, "run_times": ["a search for a fragment's poses with the learned potential PET-MAD (65 atoms): 50 s on 16 vCPUs (AMD EPYC).", "relaxations with a learned potential, and not DFT (65 atoms): 3 s on one shared H100.", "rev-vdW-DF2 relaxation of a slab, 3 runs (64 to 65 atoms): 29 to 50 s each on 16 vCPUs (AMD EPYC).", "rev-vdW-DF2 single point on a slab, with a search for lower electronic states, 3 runs (64 to 65 atoms): 16 to 310 s each on 16 vCPUs (AMD EPYC).", "r²SCAN+rVV10 single point on a slab, with a search for lower electronic states, 2 runs (64 to 65 atoms): 130 to 173 s each on 16 vCPUs (AMD EPYC).", "optB88-vdW single point on a slab, with a search for lower electronic states, 2 runs (64 to 65 atoms): 32 to 58 s each on 16 vCPUs (AMD EPYC).", "RPBE single point on a slab, with a search for lower electronic states, 2 runs (64 to 65 atoms): 24 to 48 s each on 16 vCPUs (AMD EPYC).", "rev-vdW-DF2 force constants of an adsorbate by finite differences in the DFT code (65 atoms): 102 s on 16 vCPUs (AMD EPYC)."]}